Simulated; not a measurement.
{"formula": "TbFeO3", "space_group": "Pnma", "property": "Bader charges", "method": {"name": "r²SCAN+U (U = 2.5 eV on Fe), with Bader's analysis of the density", "program": "our DFT code", "known_error": "In our tests on ten compounds of lanthanides with 4f in the core, our DFT code's charge on the lanthanide was 0.03 to 0.08 e higher than VASP's, and no other element's differed by more."}, "notes": ["A Bader charge is not an oxidation state: in a salt it's usually smaller, and in an alloy it also counts how the atoms share the space.", "Our own script averages the atoms' charges, and gives any maximum of the density on a bond between two like atoms of a non-metal or metalloid to those atoms.", "The remaining notes are on the crystal's structure and ground state.", "Tb is calculated as trivalent, with its 4f electrons held in the core, so their moment and levels are left out. Its PAW file is pslibrary's, regenerated with an added f projector that was set by agreement with VASP.", "Tb's filled 4f level can really lie above the anions' bands, and narrow the gap greatly.", "In our tests on oxides, the gap in r²SCAN with a U missed measured ones by 0.5 eV on average, and was about as often too wide as too narrow.", "r²SCAN+U can choose the wrong magnetic order, or give one to a crystal that really has none."], "caution": "The crystal's structure or ground state is in some doubt; see the notes after the results.", "values": {"mean_charges_e": {"Tb": 2.2, "Fe": 1.89, "O": -1.36}, "mean_basin_volumes_Å3": {"Tb": 13.3, "Fe": 7.3, "O": 12.0}}, "structure": {"cell": {"a": 5.61, "b": 7.638, "c": 5.297}, "sites": [["Tb", "4c", 0.0681, 0.25, 0.4812], ["Fe", "4a", 0, 0, 0], ["O", "4c", 0.462, 0.25, 0.6096], ["O", "8d", 0.1967, 0.5566, 0.6942]], "relaxed_in": "r²SCAN+U (U = 2.5 eV on Fe)", "starting_structure": "a measured one from the Crystallography Open Database"}, "ground_state": {"method": "r²SCAN+U", "program": "our DFT code", "energy_above_hull_meV_per_atom": 0, "magnetic_order_without_4f_moments": "antiferromagnetic"}, "notes_on_the_results": {"notes": ["The remaining notes are on the crystal's structure and ground state.", "Learned potentials relaxed some other structures of this formula and put them higher, and DFT didn't calculate them, so one may still be lower."]}, "run_times": {"this_property": ["Our DFT code, r²SCAN+U single point with Bader charges (20 atoms, 180 k-points, spin-polarised): 40 s on 16 vCPUs (AMD EPYC)."]}}